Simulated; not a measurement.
{"formula": "Hf3Co2In3", "space_group": "P-62m", "property": "magnetocrystalline anisotropy and orbital moments", "method": {"name": "r²SCAN with spin–orbit coupling, in the projected form, by second variation, summed by tetrahedra, without the spins' canting", "program": "dft", "known_error": "On 20 ferromagnetic metals in our tests, given their measured structures and orders, it had the measured easy direction for 16 and the anisotropy constant within a factor of two for 10, but another order can reverse its sign. r²SCAN has no unique form for spins that can tilt. On 60 random magnets with small cells, in the DFT code but with smearing, older PAW data and coarser k-meshes, the spin–orbit part in its multicollinear form, which we trust less, differed from the projected form's by a median of 21%, and had the other sign for 6."}, "notes": ["With so heavy an element, second variation can be a third off a self-consistent result.", "The anisotropy is for 0 K, and includes the dipolar energy. We haven't tested the orbital moments against measurements.", "The remaining notes are on the crystal's structure and ground state.", "r²SCAN puts the magnetic metals Cr, Fe and Co too low in energy beside many of their compounds, so one that has been made can seem unstable, most of all where that element is among its competing phases.", "r²SCAN can give a metal moments that are too large, or that the real one lacks, and can choose the wrong order."], "values": {"anisotropy_constant_MJ_per_m3": -0.79, "anisotropy_energy_meV_per_magnetic_atom": -0.36, "easy_plane_at_right_angles_to": "c", "direction_is_clear_of_the_k_point_error": true, "orbital_moments_μB": {"spins along c": {"Co": 0.065}, "spins along a": {"Co": 0.076}}}, "structure": {"cell": {"a": 7.269, "c": 3.244}, "sites": [["Hf", "3f", 0.4238, 0, 0], ["Co", "2d", "1/3", "2/3", 0.5], ["In", "3g", 0.765, 0, 0.5]], "relaxed_in": "r²SCAN", "starting_structure": "a calculated one from the Alexandria database"}, "ground_state": {"method": "r²SCAN", "program": "dft", "energy_above_hull_meV_per_atom": 10, "magnetic_order": "antiferromagnetic"}, "notes_on_the_results": {"notes": ["In the calculated order, spins are parallel out to 3.24 Å, and opposed in all of the Co–Co pairs at 4.20 Å and in all at 5.30 Å. The real crystal's pattern can be another.", "Spin–orbit coupling is added to the collinear state by second variation. In r²SCAN the spin moments within atomic spheres are Co ±1.24 μB.", "The spins lie in the plane at right angles to c. Along c they cost 0.364 meV per magnetic atom more, so K = −0.79 MJ/m³, to within about 0.13 from the k-points and how they are summed.", "In meV per magnetic atom, the energy along a less that along c is made of −0.251 from spin–orbit coupling in second variation with smearing, −0.119 from removing the smearing and +0.006 from the dipolar fields between the atoms (without a sample's shape). Half the change in each element's spin–orbit energy is Hf −0.008, Co −0.150, In −0.068. That splits what two elements cause together equally between them, and would add up to the first part if second order were exact.", "Orbital moments are means over a site's atoms, projected on orthogonalised (Löwdin) atomic orbitals, in second variation, and positive where parallel to the atom's spin.", "The dipolar part is summed over the spin density of the run without spin–orbit coupling. It leaves out each atom's field on itself, taking an atom to be all the points that lie nearest to it.", "In its projected form, r²SCAN sees the spin density only along the direction that is being tested, so a tilt of the spins away from that direction has no exchange field. Symmetry lets the spins cant when they lie along some of these directions. The projected form leaves out the energy of that canting, which can exceed the whole anisotropy, and reverse its sign.", "The finest k-mesh has 8,100 points. The directions' energies are summed on it by tetrahedra, which have no smearing but converge more slowly with the k-mesh. The density, the spin and orbital moments and the elements' shares have a Gaussian smearing of 0.1 eV. The PAW data and the cutoff, of 561 eV, are the defaults of the DFT code."]}, "run_times": {"this_property": ["r²SCAN single point (8 atoms, 300 k-points, spin-polarised): 75 s on 4 vCPUs (Intel Xeon).", "NumPy and SciPy, dipolar sum over the spin density: 7 s on 4 vCPUs (Intel Xeon).", "r²SCAN single point with force-theorem magnetic anisotropy, continued from the converged state, 2 runs (8 atoms, 300 k-points, spin-polarised): 11 min (2,400-point k-mesh for the non-self-consistent bands) and 28 min (8,100-point k-mesh for the non-self-consistent bands) on 4 vCPUs (Intel Xeon).", "Together these used 2.7 vCPU-hours."]}}